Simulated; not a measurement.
{"formula": "Sc2Ni5B4", "space_group": "C2", "property": "optical response and colour of a metal", "method": {"name": "r²SCAN", "program": "dft", "known_error": "In our tests on 21 metals, its reflectance near 633 nm missed the measured one by 4 percentage points in the median, but by 19 to 28 in copper, TiN and AuAl₂, and in an earlier test by 38 in VN."}, "notes": ["The spectrum is that of independent particles, without local fields or spin–orbit coupling. The free electrons' damping isn't calculated, but taken as 0.1 eV. The transitions between bands are smeared by 0.1 eV, and their lifetimes, which would smooth peaks and dips, are left out.", "A reflectance is a flat surface's at normal incidence, and the colour is that of its mirror reflection in daylight. They and ε are means over polarisations. The film is free-standing and has that mean ε, and the sunlight is AM1.5G. The sphere is far smaller than the wavelength, and a value for a range is a mean over photon energy.", "The lowest plasmon is taken as the first energy at which ε₁ rises through zero with an ε₂ under 2, or under 5 if that zero is sharp. The strongest peak of energy loss can lie far higher. Over 8 eV ε₁ often grazes zero, so the plasmon can be many eV wide, and another zero could have counted. Its energy hasn't been tested against measurement."], "values": {"unscreened_plasma_energy_of_free_electrons_eV": 3.14, "least_unscreened_plasma_energy_over_polarisations_eV": 1.93, "polarisation_of_plasmon_and_onset": "in the direction in which the crystal conducts best", "lowest_plasmon_eV": 19.06, "interband_onset_eV": null, "reflectance_percent": {"450 nm": 45, "550 nm": 52, "633 nm": 55, "650 nm": 55}, "permittivity_at_633_nm": {"ε1": -2.1, "ε2": 21}, "interband_ε2": {"0.5 eV": 82, "0.75 eV": 36, "1 eV": 32, "1.25 eV": 28, "1.5 eV": 23, "2 eV": 20, "3 eV": 11, "5 eV": 8.4}, "plasmonic_quality_−ε1/ε2_at_633_nm": 0.1, "colour_CIELAB": {"L*": 77, "a*": 0, "b*": 7, "C*": 7}, "sunlight_absorbed_by_an_opaque_piece_percent": 42, "daylight_through_a_10_nm_film_percent": 27, "width_of_hyperbolic_range_eV": 0.0, "absorption_of_a_small_sphere_in_water_um2_per_um3": {"400 to 700 nm": 18, "700 to 1350 nm": 5.7}, "mean_interband_ε2_from_800_to_2500_nm": 35}, "structure": {"cell": {"a": 4.803, "b": 10.965, "c": 4.949, "beta": 118.46}, "sites": [["Sc", "2a", 0, 0, 0], ["Sc", "2a", 0, 0.298, 0], ["Ni", "2a", 0, 0.6849, 0], ["Ni", "2b", 0, 0.1619, 0.5], ["Ni", "2b", 0, 0.3967, 0.5], ["Ni", "2b", 0, 0.6179, 0.5], ["Ni", "2b", 0, 0.9376, 0.5], ["B", "4c", 0.0949, 0.515, 0.2017], ["B", "4c", 0.1229, 0.78, 0.3889]], "relaxed_in": "r²SCAN", "starting_structure": "a calculated one from the Alexandria database"}, "ground_state": {"method": "r²SCAN", "program": "dft", "energy_above_hull_meV_per_atom": 58, "magnetic_order": "none"}, "notes_on_the_results": {"notes": ["The free electrons' plasma energy is 3.14 eV (4.0 nearly perpendicular to the ab plane, 3.2 at 10° from a and 1.9 along b). The plasmon is given for light polarised in the direction in which the crystal conducts best. That polarisation's ε₁ first rises through zero at 2.46 eV, but with an ε₂ of 10 that is too damped to count as a plasmon. The lowest zero that is sharp, or has little loss, is the plasmon at 19.06 eV.", "For light polarised in the direction in which the crystal conducts best, the ε₂ of the transitions between bands is already over 1 at 0.3 eV, the lowest energy that is looked at, so no onset is given. A clear window, in which it stays under 1 just above the plasmon, is looked for only where the plasmon lies under 5 eV.", "At 633 nm, by axis, ε is −4.1 + 13i nearly perpendicular to the ab plane, −3.8 + 35i along b and 1.6 + 14i at 5° from a. Depending on the polarisation, the reflectance runs from 47 to 64%, a contrast of 17 points.", "The absorption of a small sphere of it in water has no strong, clear peak between 0.5 and 5 eV, but rises to 56 μm² per μm³ by 5 eV. The sphere's plasmon needs ε₁ near −3.5 and a small ε₂.", "From 0.3 eV, the lowest energy that is looked at, to 3.78 eV, ε₁ is negative for one polarisation and positive for another, and that is the widest of several such stretches. But to count as hyperbolic it has to be larger in size than ε₂ in both, and no such range is 0.05 eV wide. Within that stretch it comes nearest at 0.92 eV, where ε is −28 + 38i at 11° from c and 22 + 33i along b."]}, "run_times": {"this_property": ["r²SCAN single point with independent-particle optics (11 atoms, 648 k-points, 138 bands, k·p interpolation between the k-points): 98 s on 16 vCPUs (AMD EPYC)."]}}